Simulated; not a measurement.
{"step": "AlCl2* → AlCl* + Cl*", "face": "RuAl(100)", "about": "Part of a network of reactions for the thermal atomic layer deposition of RuAl on itself. The slab was cut from the crystal at rev-vdW-DF2's lattice (a = 2.993 Å), and is 8.8 Å thick, with its lowest 57% of atoms held and Al outermost. In rev-vdW-DF2 it had the lowest surface energy of 8 endings of 5 low-index faces that aren't polar, each in its smallest cell, at chemical potentials midway between those of the film's equilibria with its two neighbouring solids. In rev-vdW-DF2's tests of this slab with Cl, CO and an adatom, a finer k-mesh than the energies' moved an energy of adsorption by up to 0.02 eV (0.9%), a wider cell (where the site was the same) by 0.02 eV (0.9%), and more held layers by 0.02 eV (1.2%), where the percentages are of those energies' mean size.", "method": "Plane-wave PAW DFT in our DFT code. rev-vdW-DF2 made the structures and vibrations, from starts that learned potentials proposed, and r²SCAN+rVV10, optB88-vdW and RPBE are single points on those structures. optB88-vdW is close kin to rev-vdW-DF2, so their agreement shows little, and RPBE has no dispersion, so it binds large fragments too weakly. A star marks what is adsorbed. Each fragment is alone in its cell on a clean face, where a film that grows is crowded and rough. Energies are electronic, with no zero-point energy unless they say so. The slab is Al48Ru36, with its lowest 48 atoms held, in a cell of 1.07 nm² by 25 Å, with a dipole correction. Its k-mesh is 2×2 shifted for structures and 3×3 for energies, which are extrapolated from a Gaussian smearing of 0.2 eV. Each energy had a search for lower electronic states. rev-vdW-DF2's also tested for a magnet, and the other methods have spin only where it found one. Wavenumbers are with the slab held still, so by the reduced mass the stretch of a bond to one of its atoms is too low, by up to about half where that atom is much the lighter. Reactants and products are each at their lowest found, and apart, from runs that aren't among those timed here. Atoms count as bonded within 1.22 times the sum of their covalent radii plus 0.1 Å, and hollows of different stacking aren't told apart.", "search": "The learned potential PET-MAD began 18 scans and 40 guesses with the bonds half made, and refined the lowest, which it also tried at 24 other places. Another learned potential climbed from 32 copies of the lowest tops. DFT tried 3 of the lowest paths, and a lower one may exist. Moves between sites and conformers are taken to be faster than the step. One calculator jumped between all these structures, which is the likely cause of any warning on its trajectory's energy.", "known_errors": ["Against 15 barriers of small molecules on Ru, Rh, Ir and NiAl, derived from measurements (three are those of functionals that match molecular beams, one of them RPBE), the mean absolute error was 0.41 eV (46% of the mean size) in rev-vdW-DF2, 0.50 (55%) in r²SCAN+rVV10, 0.35 (39%) in optB88-vdW and 0.16 (18%) in RPBE. On average rev-vdW-DF2 put the 7 from the gas 0.56 eV (77%) too low, the 5 splittings on the surface 0.29 eV (31%) too low and the 3 recombinations 0.28 eV (22%) too high. In rev-vdW-DF2, 29 differences between them of over 0.2 eV (0.87 on average) were 58% off, and 86% had the right sign. So rev-vdW-DF2 missed our pass mark (0.2 eV and 25%, with differences under 50% off and 85% right in sign). RPBE met it. Trends between faces are barely tested. No measured case had a halogen, a precursor or a large ligand, or was on Mo or a silicide.", "In all 26 whole reactions that were checked against tabulated enthalpies (of metal halides, carbonyls and RuO₄), all four methods put the way from the gaseous precursor to the film too far uphill, by a mean 1.6 to 1.9 eV a molecule (47% to 57% of the mean size). Their spread doesn't show this error, and how it's shared among the steps is unknown.", "A random 162 steps were searched again on PET-MAD alone, about three times as hard and from another seed. In rev-vdW-DF2 its top was over 0.1 eV lower (about 14% of a typical barrier) in 24, and that much higher in 11. Only 10 of the lower ones were converged saddles that lead to the products, and those were at most 0.5 eV lower.", "As a test of the program alone, VASP made r²SCAN+rVV10 single points on the same structures for 1099 steps of smaller fragments without spin. Its barriers differed from our DFT code's by a mean 0.004 eV (0.6% of their mean size), and by at most 0.03."], "outcome": "The top is a saddle that was converged on DFT's forces, with a negative curvature along its mode. DFT relaxations from its two sides gave the structures before and after it. Those could stop at 0.05 eV/Å, so either may be a shelf and no true minimum.", "top_above_the_reactants_eV": {"rev-vdW-DF2": 0.34, "r²SCAN+rVV10": 0.72, "optB88-vdW": 0.32, "RPBE": 0.41, "range": "0.40 eV, 89% of their mean size (0.40 eV without RPBE)"}, "reaction_energy_eV": {"rev-vdW-DF2": 0.1, "r²SCAN+rVV10": 0.47, "optB88-vdW": 0.07, "RPBE": 0.06, "range": "0.41 eV, 234% of their mean size (0.40 eV without RPBE)", "signs": "agree"}, "rates": {"about": "By transition-state theory, at kT/h over the highest in free energy of the top and the two sides, with no tunnelling, diffusion or count of equivalent paths. Where two fragments meet, a constant is per site, and is to be multiplied by both coverages. The adsorbate's atoms vibrate harmonically on a rigid slab, with imaginary modes and those under 50 cm⁻¹ raised to that, which understates the entropy of what is loosely bound.", "°C": [200, 300, 400], "forward": {"rev-vdW-DF2_zero_point_change_to_the_top_eV": -0.03, "rev-vdW-DF2_prefactor_over_the_top_at_300_°C_per_s": "3.7e+12", "log10_rate_constant_per_s": {"rev-vdW-DF2": [9.3, 9.9, 10.3], "r²SCAN+rVV10": [5.2, 6.6, 7.5], "optB88-vdW": [9.5, 10.1, 10.5], "RPBE": [8.5, 9.2, 9.8], "range": [4.3, 3.5, 3.0], "range_without_RPBE": [4.3, 3.5, 3.0]}}, "backward": {"rev-vdW-DF2_zero_point_change_to_the_top_eV": -0.01, "rev-vdW-DF2_prefactor_over_the_top_at_300_°C_per_s": "1.3e+12", "log10_rate_constant_per_s": {"rev-vdW-DF2": [9.7, 10.1, 10.4], "r²SCAN+rVV10": [9.5, 10.0, 10.3], "optB88-vdW": [9.5, 10.0, 10.3], "RPBE": [8.4, 9.1, 9.5], "range": [1.3, 1.0, 0.9], "range_without_RPBE": [0.2, 0.1, 0.1]}}}, "in_rev-vdW-DF2": {"apart": {"AlCl2*": "Al to 4 Al and 1 Ru; Cl to 1 Al", "AlCl*": "Al to 2 Al; Cl to 1 Al", "Cl*": "Cl to 1 Al"}, "along_the_path": {"before": {"eV_against_the_top_on_the_structures_mesh": -0.34, "parting_Al1–Cl2_Å": 2.4, "bonded": "Al to 4 Al; Cl to 1 Al (×2)"}, "top": {"eV_against_the_top_on_the_structures_mesh": 0.0, "parting_Al1–Cl2_Å": 3.56, "bonded": "Al to 2 Al; Cl to 2 Al; Cl to 1 Al"}, "after": {"eV_against_the_top_on_the_structures_mesh": -0.17, "parting_Al1–Cl2_Å": 5.09, "bonded": "Al to 2 Al; Cl to 1 Al (×2)"}}, "at_the_top": {"bonds_to_the_slab_Å": {"Al1–Al(s)": [2.66, 2.77], "Cl2–Al(s)": [2.35, 2.76], "Cl3–Al(s)": [2.36]}, "own_bonds_Å": {"Al1–Cl3": 2.42}, "bader_charge_e": -1.39, "bader_charges_e": {"Al1": 0.38, "Cl2": -0.86, "Cl3": -0.91}, "work_function_eV": {"clean": 3.36, "with_it": 4.25}, "largest_move_of_a_slab_atom_Å": 0.17, "wavenumbers_cm-1": "46i 77 83 85 103 154 168 220 268", "structure_Å": "Al1 0.00 0.00 2.12; Cl2 -0.30 3.55 2.20; Cl3 -2.37 0.28 2.52; Al(s) -0.02 -1.70 0.07; Al(s) 1.64 0.89 0.07; Al(s) 0.74 4.95 0.06; Al(s) -0.84 2.59 0.13; Al(s) -2.54 0.06 0.17"}}, "run_times": ["a search for a fragment's poses with the learned potential PET-MAD (87 atoms): 354 s on 16 vCPUs (AMD EPYC).", "a search for a step's saddles with the learned potential PET-MAD (87 atoms): 675 s on 16 vCPUs (AMD EPYC).", "rev-vdW-DF2 search for a saddle and its ends in our DFT code, with the learned potential PET-MAD choosing the steps, 2 runs (87 atoms): 335 to 676 s each on 16 vCPUs (AMD EPYC).", "rev-vdW-DF2 relaxation of a slab in our DFT code (84 atoms): 28 s on 16 vCPUs (AMD EPYC).", "rev-vdW-DF2 single point on a slab in our DFT code, with a search for lower electronic states, 3 runs (84 to 87 atoms): 19 to 350 s each on 16 vCPUs (AMD EPYC).", "r²SCAN+rVV10 single point on a slab in our DFT code, with a search for lower electronic states, 2 runs (84 to 87 atoms): 89 to 136 s each on 16 vCPUs (AMD EPYC).", "optB88-vdW single point on a slab in our DFT code, with a search for lower electronic states, 2 runs (84 to 87 atoms): 42 to 67 s each on 16 vCPUs (AMD EPYC).", "RPBE single point on a slab in our DFT code, with a search for lower electronic states, 2 runs (84 to 87 atoms): 21 to 41 s each on 16 vCPUs (AMD EPYC).", "searches for saddles and their ends with a learned potential, and not DFT (87 atoms): 19 s on one shared H100.", "rev-vdW-DF2 force constants of an adsorbate by finite differences in our DFT code (87 atoms): 309 s on 16 vCPUs (AMD EPYC)."]}